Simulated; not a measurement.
{"formula": "InGaN2", "space_group": "I-42d", "property": "point defect", "of": {"defect": "In on Ga's site"}, "method": {"name": "r²SCAN supercell at one k-point, searched from several starting structures in PBEsol, corrected for its size, and set against HSE06's band edges", "program": "VASP 6.6.1, with our DFT code for the band edges and the permittivity, and pydefect 0.10.1 for the correction", "known_error": "This sort of defect wasn't checked systematically, but donors' levels deeper than 0.1 eV were 0.4 eV from measured ones on average, and anion vacancies' 0.6 eV; formation energies were 0.5 eV off for Schottky and Frenkel pairs, nearly all in halides, and a like calculation of neutral oxygen vacancies was 0.8 eV off."}, "notes": ["Charges from +2 to −2 were calculated, in a supercell of 64 atoms whose images lie 9.5 Å apart. There, at one mean-value k-point, away from Γ, VASP relaxed 17 defect structures with PBEsol, and then, with r²SCAN, the best at each charge that the defect held. A relaxation stops, often at its first step in the second functional, once it is predicted to gain under 4 meV more in the first or 8 meV in the second, and that gain is counted. One that runs out of steps may have up to 50 meV left. The size correction (after Kumagai and Oba) uses a static permittivity of 12.0 to 12.3 by axis.", "An electron that might trap itself beside it wasn't sought. Only the nearest neighbours are listed, so longer bonds may be left out."], "caution": "Some of these results are doubtful; see the notes after them.", "structure": {"cell": {"a": 4.771, "c": 9.364}, "sites": [["In", "4a", 0, 0, 0], ["Ga", "4b", 0, 0, 0.5], ["N", "8d", 0.2863, 0.25, 0.125]], "relaxed_in": "r²SCAN", "starting_structure": "a calculated one from the Alexandria database"}, "values": {"host_band_gap_eV": 1.5, "stable_charges": [0], "transition_levels": [], "formation_energy_with_fermi_level_at_valence_band_top_eV": {"0": 0.26}, "formation_energy_with_fermi_level_in_mid_gap_eV": 0.26, "growth_for_these_energies": {"chemical_potentials_from_elements_at_0_K_eV": {"In": 0.0, "Ga": -1.11}, "in_equilibrium_with": ["the phases into which the crystal would decompose, in its place", "elemental In", "solid GaN from the Materials Project", "solid InN from the Materials Project"]}}, "ground_state": {"method": "r²SCAN", "program": "our DFT code", "energy_above_hull_meV_per_atom": 33, "magnetic_order": "none"}, "notes_on_the_results": {"notes": ["Aligned by the mean electrostatic potential, HSE06's valence-band top lies 0.52 eV below r²SCAN's, and its conduction-band bottom 0.20 eV above r²SCAN's, whose gap is 0.78 eV with the supercell's settings. Unless it is said below, a deep level stays put while those edges move, so its depth changes by that edge's shift.", "The defect is neutral at every Fermi level, with no level in the gap.", "At a charge of 0, it has 4 N at 2.13 Å, where Ga had 4 N at 1.96 Å.", "By these energies the crystal can't form from N₂ at 1000 K and 1 bar (−1.03 eV for N), so, of the growths that its competing phases allow, the one that needs the least of that gas is taken, whether or not it is the best. These energies put the crystal 33 meV per atom above its competing phases of other formulas, so it is taken as level with them, which narrows the chemical potentials' range or fixes them.", "With the Fermi level at the valence-band top, the formation energy is 2.42 eV at a charge of +2. By these runs that charge is never stable, and in a larger cell the defect may not keep it.", "The remaining notes are on the crystal's structure and ground state.", "At its size, the gap in r²SCAN is typically 20 to 40% too narrow, by our tests, and can be under half the real one."]}, "run_times": {"this_property": ["Our DFT code, r²SCAN single point (8 atoms, 5×5×5 k-mesh): 7 s on 4 vCPUs (AMD EPYC).", "Our DFT code, HSE06 single point (8 atoms, 147 k-points): 8.5 min on 16 vCPUs (AMD EPYC).", "Our DFT code, r²SCAN single point with band energies (8 atoms, 6×6×6 k-mesh, bands at 4 k-points): 8 s on 4 vCPUs (AMD EPYC).", "Our DFT code, r²SCAN DFPT Γ-point phonons, permittivity and Born charges with their ground state (8 atoms, 400 k-points, further k-points of its own for the field's response): 30 s on 16 vCPUs (AMD EPYC).", "pydefect, finite-size charge corrections, 14 runs: 2 to 3 s each on 4 vCPUs (AMD EPYC), summing to 33 s.", "Its runs, timed or not, include those on the perfect crystal, and any on an element, but not those behind its hull of competing phases."]}}